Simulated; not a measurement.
{"material": "amorphous SiO₂/largely crystalline HfO₂ with an oxide layer of 75% In and 25% Sr", "family": "dipole layers between amorphous silica and largely crystalline hafnia", "design": {"dopant": "In", "codopant": "Sr", "share": 25}, "added_cations_1e14_per_cm2": {"In": 5.44, "Sr": 1.81}, "method": "Learned potentials made this structure. NEP89 quenched the two films, and PET-MAD relaxed them, and then, with every mass set to 25 u, melted the middle of the stack at 5000 K, held it at 3200 K for 4.5 ps, cooled it to 1400 K in 9 ps and then to 100 K, and relaxed it. r²SCAN at 500 eV (PAW, Γ point, dipole correction) then relaxed it for up to 12 steps, towards 0.12 eV/Å. Atoms tagged 0 stayed where the potentials put them, and those tagged 2 moved as one body. The undoped stacks' and crystalline oxides' values were calculated beforehand in the DFT code, with the same PAW files. A threshold shift is the vacuum step of a blank, which is the same stack with a layer of HfO₂, less this stack's.", "check_against_measurements": "This method missed its check: for six elements, differences between mean shifts were 0.32 V off, where 0.25 was allowed and predicting no change gives 0.44. That supports a large change's direction, and not its size. The other quantities are unchecked. No measured shift was compared for In. Measured with Sr alone, in other stacks: the most negative of five caps of unknown dose (Kirsch et al., Applied Physics Letters, 2008), whose shifts were 0.25 to 0.6 V in size (Sivasubramani et al., VLSI Symposium 2007).", "limits": "There is no silicon channel, gate metal or fixed charge, and the layer was put at the interface by hand. The potentials have no explicit long-range electrostatics. PET-MAD's energies favour large dipoles more than r²SCAN's do, so it probably exaggerates differences between layers. The slab's free faces can set its gap. The melt's height is fixed by an assumed volume for each oxide, which the added thickness mostly repeats.", "note": "This is one small glass. Its step scatters from glass to glass by 0.6 to 1.2 V, depending on the layer, so only the mean of many is a prediction. A state's shares are as the DFT code divides it among the atoms, and another division would give other shares.", "zero_of_the_shifts": "The blank only adds HfO₂ to HfO₂, which should shift nothing, yet its vacuum step lies 0.26 ± 0.05 V from that of the stack with no layer, for an unknown cause. So the zero of these shifts is unsure by about that much, and those from the blank were mostly more negative than the measured ones.", "threshold_shift_of_all_cells_V": {"mean": -0.549, "standard_error": 0.076, "cells": 127, "mean_from_the_stack_with_no_layer": -0.278}, "r2SCAN": {"vacuum_step_hafnia_less_silica_eV": -1.363, "slab_gap_eV": 3.092, "highest_filled_state_shares": {"O": 0.95, "Si": 0.0, "Hf": 0.05, "Sr": 0.0, "In": 0.0}, "lowest_empty_state_shares": {"O": 0.57, "Si": 0.03, "Hf": 0.04, "Sr": 0.01, "In": 0.35}, "threshold_shift_V": -0.098, "largest_force_left_eV_per_angstrom": 0.119, "dopants": {"In": {"effective_coordination_number": 4.28, "oxygen_bond_angstrom": 2.087, "share_of_its_oxygens_on_Si": 0.55, "share_of_its_oxygens_on_Hf": 0.5}, "Sr": {"effective_coordination_number": 5.53, "oxygen_bond_angstrom": 2.498, "share_of_its_oxygens_on_Si": 0.7, "share_of_its_oxygens_on_Hf": 0.3}}, "Si_O_Si_bridges": 40, "oxygens_on_one_Si": 16, "O_O_bonds": 0}, "structure_from_the_learned_potentials": {"cell_angstrom": [10.5, 10.5, 29.0], "elements": "O Si O O O O O O O O O O O Si Si Si O O Si Si O O O O Si Si O Si Si O Si O Si O O O O Si O Si Si O O O Si O O O O O Si O O O O O O O Si O Si O Si O O Si Si Si Si O O O Hf O O Hf Hf O O O O O O O O O O O O Hf O O O Hf O Hf O O O O O O Hf O Hf O O Hf Hf Hf O O Hf O O O Hf Hf O O O O Hf O Hf Hf O Hf O Hf O Hf O O Hf Hf O O O Hf O O O Hf O O O Sr O In In Sr In O O O O O O In In In O", "tags": "0110011100010000110011011111000110010011100000101001011000011110001100111112112222211121222111121121222111221121222211221121212211222112221112121111111111111111111", "positions_angstrom": [[9.02, 7.674, 6.086], [0.781, 9.913, 12.885], [1.164, 9.624, 14.468], [6.569, 7.898, 8.696], [5.704, 0.952, 7.738], [2.878, 7.385, 10.926], [6.461, 6.142, 12.997], [2.486, 1.443, 10.134], [7.184, 9.766, 6.149], [5.627, 4.313, 5.52], [6.888, 3.154, 7.405], [1.615, 5.132, 11.467], [9.786, 10.264, 6.046], [10.114, 6.482, 6.425], [3.222, 9.884, 6.367], [6.782, 3.162, 5.777], [10.269, 8.742, 12.309], [4.45, 1.43, 11.818], [4.653, 4.762, 6.786], [9.652, 3.538, 6.061], [5.614, 6.053, 10.391], [8.438, 7.824, 10.537], [3.261, 10.345, 7.919], [5.743, 2.574, 9.795], [5.44, 5.555, 11.928], [1.9, 7.845, 9.725], [1.833, 9.443, 9.687], [9.822, 7.545, 11.285], [9.175, 4.836, 8.683], [6.327, 1.685, 5.286], [5.993, 0.391, 6.214], [7.894, 10.325, 14.266], [2.816, 1.285, 11.769], [0.166, 2.249, 5.92], [3.303, 5.57, 6.362], [9.675, 6.128, 12.053], [5.41, 5.811, 7.752], [2.508, 6.942, 6.779], [8.869, 2.401, 14.624], [5.694, 2.399, 11.406], [7.755, 8.829, 9.436], [2.224, 7.022, 8.371], [3.272, 8.268, 6.286], [9.987, 6.098, 8.017], [8.67, 9.215, 6.577], [1.891, 0.118, 5.745], [7.408, 10.097, 10.381], [4.352, 3.371, 7.623], [9.627, 0.324, 16.109], [10.084, 5.055, 5.614], [0.534, 0.724, 6.449], [9.907, 4.416, 10.053], [1.067, 7.062, 6.067], [2.195, 2.305, 12.821], [5.6, 3.919, 11.988], [8.748, 9.251, 8.198], [8.274, 3.358, 5.205], [9.363, 3.619, 7.644], [5.638, 2.512, 8.211], [3.968, 5.772, 12.58], [8.404, 1.042, 15.31], [8.065, 5.376, 15.491], [0.034, 4.824, 11.489], [4.597, 10.316, 5.646], [0.81, 0.624, 8.078], [6.348, 6.304, 8.952], [2.532, 6.325, 12.113], [8.813, 5.012, 16.833], [2.168, 0.381, 8.968], [7.698, 5.417, 8.947], [2.193, 10.294, 12.178], [0.426, 7.362, 10.159], [0.236, 7.623, 18.434], [8.992, 1.741, 18.311], [7.034, 8.83, 20.123], [1.926, 0.773, 23.362], [1.99, 10.21, 19.621], [8.946, 8.986, 18.246], [3.675, 7.172, 23.794], [3.675, 9.979, 23.735], [7.174, 9.981, 23.742], [7.177, 1.922, 23.793], [3.676, 4.73, 23.74], [3.627, 7.332, 16.224], [7.168, 3.548, 20.146], [3.685, 8.825, 20.075], [8.915, 4.776, 21.786], [7.078, 8.387, 16.31], [8.924, 7.498, 21.978], [8.924, 0.776, 23.365], [5.424, 10.024, 21.781], [2.24, 1.053, 17.851], [5.293, 3.59, 18.175], [5.375, 10.225, 19.722], [1.947, 8.898, 18.072], [1.926, 6.024, 23.367], [5.362, 8.949, 18.124], [8.914, 6.374, 17.873], [8.914, 10.025, 21.78], [0.086, 3.655, 19.954], [7.173, 4.732, 23.748], [5.424, 4.776, 21.785], [5.426, 0.774, 23.366], [7.117, 1.298, 16.323], [5.476, 5.026, 19.626], [3.659, 0.907, 20.046], [3.675, 1.92, 23.792], [0.176, 3.36, 22.267], [0.421, 2.416, 17.827], [1.842, 5.006, 19.658], [1.923, 4.772, 21.784], [7.883, 4.169, 17.898], [3.677, 8.61, 22.264], [1.926, 2.245, 21.975], [5.426, 7.497, 21.981], [1.923, 10.02, 21.779], [3.646, 7.506, 18.283], [8.88, 4.924, 19.695], [0.173, 9.98, 23.732], [0.176, 7.172, 23.792], [10.194, 4.178, 16.983], [0.235, 8.938, 20.096], [0.176, 8.609, 22.262], [0.388, 0.949, 19.554], [7.175, 3.365, 22.269], [9.084, 0.011, 19.628], [7.177, 7.174, 23.795], [3.676, 3.361, 22.266], [0.046, 6.184, 19.882], [7.027, 2.306, 18.325], [0.177, 1.921, 23.791], [8.924, 6.026, 23.37], [5.428, 2.248, 21.98], [5.544, 6.43, 18.013], [7.137, 7.69, 18.475], [5.426, 6.025, 23.37], [8.926, 2.249, 21.978], [0.174, 4.73, 23.738], [5.255, 1.068, 18.054], [3.697, 2.373, 18.648], [3.689, 3.634, 20.207], [1.925, 7.494, 21.977], [10.223, 0.661, 12.755], [7.175, 8.614, 22.266], [7.158, 0.826, 19.749], [1.775, 6.953, 13.369], [0.136, 7.67, 16.281], [5.785, 6.496, 15.307], [2.084, 3.586, 18.221], [8.168, 0.239, 12.183], [2.296, 0.478, 15.788], [7.908, 4.216, 13.327], [0.399, 2.416, 13.862], [10.102, 3.707, 12.532], [3.712, 6.076, 19.768], [1.128, 2.153, 15.792], [4.043, 10.182, 15.285], [1.854, 6.398, 18.157], [7.083, 1.952, 12.088], [1.922, 7.712, 15.218], [9.043, 8.877, 15.903], [5.734, 10.157, 16.347], [7.232, 6.169, 19.895]]}, "structure_after_r2SCAN": {"cell_angstrom": [10.5, 10.5, 29.0], "elements": "O Si O O O O O O O O O O O Si Si Si O O Si Si O O O O Si Si O Si Si O Si O Si O O O O Si O Si Si O O O Si O O O O O Si O O O O O O O Si O Si O Si O O Si Si Si Si O O O Hf O O Hf Hf O O O O O O O O O O O O Hf O O O Hf O Hf O O O O O O Hf O Hf O O Hf Hf Hf O O Hf O O O Hf Hf O O O O Hf O Hf Hf O Hf O Hf O Hf O O Hf Hf O O O Hf O O O Hf O O O Sr O In In Sr In O O O O O O In In In O", "tags": "0110011100010000110011011111000110010011100000101001011000011110001100111112112222211121222111121121222111221121222211221121212211222112221112121111111111111111111", "positions_angstrom": [[9.02, 7.674, 6.086], [0.742, 9.886, 12.801], [1.034, 9.573, 14.39], [6.569, 7.898, 8.696], [5.704, 0.952, 7.738], [2.899, 7.387, 10.895], [6.47, 6.102, 12.88], [2.484, 1.432, 10.139], [7.184, 9.766, 6.149], [5.627, 4.313, 5.52], [6.888, 3.154, 7.405], [1.642, 5.111, 11.386], [9.786, 10.264, 6.046], [10.114, 6.482, 6.425], [3.222, 9.884, 6.367], [6.782, 3.162, 5.777], [10.205, 8.745, 12.235], [4.463, 1.345, 11.79], [4.653, 4.762, 6.786], [9.652, 3.538, 6.061], [5.56, 6.008, 10.343], [8.423, 7.8, 10.495], [3.261, 10.345, 7.919], [5.746, 2.563, 9.79], [5.405, 5.511, 11.872], [1.903, 7.85, 9.712], [1.821, 9.444, 9.678], [9.806, 7.526, 11.235], [9.175, 4.836, 8.683], [6.327, 1.685, 5.286], [5.993, 0.391, 6.214], [7.99, 10.212, 14.188], [2.83, 1.222, 11.761], [0.166, 2.249, 5.92], [3.303, 5.57, 6.362], [9.679, 6.115, 12.006], [5.41, 5.811, 7.752], [2.508, 6.942, 6.779], [8.793, 2.314, 14.486], [5.674, 2.348, 11.391], [7.745, 8.826, 9.417], [2.224, 7.022, 8.371], [3.272, 8.268, 6.286], [9.987, 6.098, 8.017], [8.67, 9.215, 6.577], [1.891, 0.118, 5.745], [7.386, 10.09, 10.352], [4.352, 3.371, 7.623], [9.541, 0.354, 16.134], [10.084, 5.055, 5.614], [0.534, 0.724, 6.449], [9.904, 4.391, 10.04], [1.067, 7.062, 6.067], [2.224, 2.232, 12.827], [5.519, 3.868, 11.967], [8.748, 9.251, 8.198], [8.274, 3.358, 5.205], [9.363, 3.619, 7.644], [5.638, 2.512, 8.211], [3.955, 5.775, 12.571], [8.329, 0.993, 15.23], [7.803, 5.172, 15.321], [0.059, 4.827, 11.451], [4.597, 10.316, 5.646], [0.81, 0.624, 8.078], [6.348, 6.304, 8.952], [2.526, 6.316, 12.059], [8.528, 4.774, 16.659], [2.168, 0.381, 8.968], [7.698, 5.417, 8.947], [2.192, 10.236, 12.157], [0.433, 7.35, 10.136], [-0.022, 7.361, 18.238], [8.693, 1.581, 18.247], [6.766, 8.578, 19.908], [1.638, 0.519, 23.144], [1.722, 9.941, 19.399], [8.681, 8.803, 18.035], [3.387, 6.918, 23.576], [3.387, 9.725, 23.516], [6.886, 9.727, 23.524], [6.889, 1.668, 23.574], [3.388, 4.476, 23.522], [3.422, 7.2, 16.042], [6.865, 3.308, 19.938], [3.416, 8.563, 19.851], [8.628, 4.522, 21.568], [6.89, 8.237, 16.098], [8.636, 7.244, 21.76], [8.637, 0.522, 23.146], [5.136, 9.77, 21.563], [2.012, 0.737, 17.614], [4.987, 3.348, 17.968], [5.106, 9.974, 19.51], [1.68, 8.609, 17.873], [1.638, 5.77, 23.148], [5.116, 8.708, 17.907], [8.665, 6.141, 17.675], [8.626, 9.771, 21.562], [-0.196, 3.402, 19.823], [6.885, 4.478, 23.53], [5.136, 4.522, 21.567], [5.139, 0.52, 23.148], [6.966, 1.145, 16.142], [5.219, 4.782, 19.408], [3.389, 0.647, 19.83], [3.387, 1.666, 23.574], [-0.112, 3.106, 22.048], [0.12, 2.071, 17.562], [1.561, 4.724, 19.442], [1.635, 4.518, 21.566], [7.549, 3.965, 17.696], [3.389, 8.356, 22.045], [1.638, 1.991, 21.757], [5.138, 7.243, 21.763], [1.635, 9.766, 21.561], [3.392, 7.253, 18.098], [8.63, 4.646, 19.489], [-0.115, 9.726, 23.514], [-0.112, 6.918, 23.574], [9.88, 3.899, 16.839], [-0.04, 8.682, 19.884], [-0.112, 8.355, 22.044], [0.132, 0.68, 19.289], [6.888, 3.111, 22.051], [8.798, -0.205, 19.453], [6.889, 6.92, 23.577], [3.388, 3.107, 22.048], [-0.221, 5.922, 19.668], [6.74, 2.088, 18.148], [-0.111, 1.667, 23.573], [8.636, 5.772, 23.151], [5.14, 1.994, 21.762], [5.292, 6.192, 17.806], [6.889, 7.441, 18.271], [5.139, 5.771, 23.152], [8.638, 1.995, 21.76], [-0.114, 4.476, 23.519], [5.0, 0.822, 17.826], [3.408, 2.118, 18.444], [3.399, 3.378, 19.993], [1.638, 7.24, 21.759], [10.233, 0.666, 12.596], [6.887, 8.36, 22.048], [6.858, 0.577, 19.558], [1.694, 6.932, 13.262], [-0.147, 7.504, 16.081], [5.557, 6.35, 15.112], [1.752, 3.261, 18.059], [8.194, 0.214, 12.116], [2.288, 0.425, 15.535], [7.876, 4.157, 13.165], [0.363, 2.379, 13.764], [10.132, 3.723, 12.499], [3.439, 5.806, 19.545], [1.094, 2.069, 15.629], [4.011, 10.156, 14.965], [1.586, 6.119, 17.926], [7.07, 1.914, 12.066], [1.679, 7.612, 15.148], [8.868, 8.843, 15.781], [5.577, 9.954, 16.171], [6.983, 5.922, 19.68]]}, "run_times": ["melt and quench of 2 cells with the learned potential PET-MAD, 64 runs (163 atoms): 2,027 to 4,912 s each on 4 vCPUs (AMD EPYC, Intel Xeon).", "r²SCAN relaxation, 127 runs (163 atoms): 136 to 1,043 s each on 16 vCPUs (AMD EPYC, Intel Xeon).", "HSE06 single point, 4 runs (163 atoms): 420 to 833 s each on 16 vCPUs (AMD EPYC, Intel Xeon)."]}